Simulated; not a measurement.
{"formula": "Co3TeO8", "space_group": "R-3m", "property": "band gap", "method": {"name": "HSE06, without phonons or spin–orbit coupling", "program": "dft", "known_error": "We have no test on such magnets, and in our tests on 44 magnetic insulators of 3d metals HSE06 missed the measured gap by 0.7 eV on average."}, "notes": ["The least direct gap is taken within one spin.", "If this gap lies between the filled and the empty d levels of Co, HSE06 may overstate it, since in pyrite it sets such levels over 1 eV farther apart than GW does (Zhang and Jiang, 2021, Front. Chem. 9, 747972).", "HSE06 can hold up moments and open a false gap in a compound that is really a metal, as many with one d electron or a mixed valence are.", "HSE06 with spin–orbit coupling isn't set up here for magnets.", "Spin–orbit coupling, which is left out, may change this gap.", "Coordinates of k are in the reciprocal axes of the conventional cell.", "The remaining notes are on the crystal's structure and ground state.", "r²SCAN+U+rVV10 can choose the wrong magnetic order, or give one to a crystal that really has none."], "caution": "Some of these results are doubtful; see the notes after them.", "structure": {"cell": {"a": 5.757, "c": 13.259}, "sites": [["Co", "9d", 0.5, 0, 0.5], ["Te", "3b", 0, 0, 0.5], ["O", "6c", 0, 0, 0.231], ["O", "18h", 0.1651, 0.8349, 0.0928]], "relaxed_in": "r²SCAN+U+rVV10 (U = 2.3 eV on Co)", "starting_structure": "a calculated one from the Materials Project"}, "values": {"band_gap_eV": 1.78, "gap_type": "indirect", "valence_top_at": "zone-boundary point k = (0.5, 0, 0.5)", "conduction_bottom_at": "zone-boundary point k = (0, 0.5, 1)", "least_direct_gap_eV": 2.12, "least_direct_gap_at": "zone-boundary point k = (0, 0.5, 1)", "band_gap_with_spin_orbit_eV": null, "sizes_of_the_largest_moments_within_atomic_spheres_μB": {"Co": 0.98}}, "ground_state": {"method": "r²SCAN+U+rVV10", "program": "dft", "energy_above_hull_meV_per_atom": 144, "band_gap_eV": 0.0, "band_gap_with_spin_orbit_eV": 0.0, "magnetic_order": "ferromagnetic"}, "notes_on_the_results": {"notes": ["Both edges belong to the majority spin.", "HSE06's state is the lower of two that were found with the d or f orbitals filled differently, by 13 meV per atom.", "The structure was relaxed as a metal's, since r²SCAN+U+rVV10 leaves it no gap.", "The remaining notes are on the crystal's structure and ground state.", "Another structure of this formula, one from the Materials Project in space group P6_3mc, lies 48 meV per atom below the crystal.", "The crystal comes out as a metal with its U, which suits insulators: a U favours moments, and an order of charges or orbitals that would open a gap can be missed."]}, "run_times": {"this_property": ["HSE06 single point with band energies, 3 runs (12 atoms, 5×5×5 k-mesh, spin-polarised): from 57 s (bands at 8 k-points) to 90 s (bands at 7 k-points) on 16 vCPUs (AMD EPYC), summing to 3.8 min.", "PBEsol+U single point, 6 runs (12 atoms, 3×3×3 k-mesh, spin-polarised): 5 to 13 s each on 4 vCPUs (AMD EPYC), summing to 50 s.", "PBEsol+U search for the lowest filling of the orbitals (12 atoms, 3×3×3 k-mesh, spin-polarised, light settings): 2.6 min on 4 vCPUs (AMD EPYC).", "Together these used 75 vCPU-minutes."]}}